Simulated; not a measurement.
{"formula": "RbSr(BH4)3", "space_group": "Pna2_1", "property": "phonon spectrum", "method": {"name": "harmonic phonons by finite displacements in r²SCAN", "program": "Our DFT code for the forces and phonopy 4.13 for the interpolation, with our own scripts for the force constants and sums", "known_error": "In our tests of r²SCAN, 11 of 136 crystals with a measured structure had an imaginary mode, and in 7 crystals whose lowest mode was at 20i to 73i cm⁻¹, VASP's lay within 9 cm⁻¹ of it."}, "notes": ["The LO–TO splitting is from Born charges and ε∞ found by perturbation theory in our DFT code with r²SCAN.", "The optical frequencies at Γ are without the shift of the longitudinal modes.", "The zone's boundary is listed only where a wave doubles the cell.", "A negative frequency is an imaginary one.", "Wavevectors q are in the reciprocal axes of the conventional cell.", "The remaining notes are on the crystal's structure and ground state.", "The gap in r²SCAN is typically 20 to 30% too narrow, by our tests."], "caution": "Some of these results are doubtful; see the notes after them.", "structure": {"cell": {"a": 8.123, "b": 8.008, "c": 11.738}, "sites": [["Rb", "4a", 0.027, -0.0032, -0.052], ["Sr", "4a", 0.022, 0.4949, 0.2047], ["B", "4a", 0.0325, 0.5661, 0.4587], ["B", "4a", 0.1644, 0.1765, 0.6714], ["B", "4a", 0.3083, 0.6892, 0.7482], ["H", "4a", 0.062, 0.3468, 1.0139], ["H", "4a", 0.0211, 0.1989, 0.6452], ["H", "4a", 0.1359, 0.5023, 0.5204], ["H", "4a", 0.1035, 0.654, 0.3892], ["H", "4a", -0.0467, 0.4549, 0.4141], ["H", "4a", 0.0478, 0.1782, 0.2191], ["H", "4a", 0.2949, 0.791, 0.8256], ["H", "4a", 0.226, 0.7346, 0.6668], ["H", "4a", 0.2193, 0.2935, 0.726], ["H", "4a", 0.2524, 0.6582, 0.0852], ["H", "4a", 0.1702, 0.0503, 0.7293], ["H", "4a", 0.2336, 0.053, 0.2827]], "relaxed_in": "r²SCAN", "starting_structure": "a calculated one from the Materials Project"}, "values": {"has_imaginary_modes": null, "highest_frequency_cm-1": 2480, "optical_frequencies_at_gamma_cm-1": [6, 34, 36, 37, 37, 42, 45, 46, 47, 49, 53, 55, 59, 62, 67, 69, 72, 74, 92, 99, 99, 99, 106, 109, 109, 115, 121, 122, 130, 130, 134, 139, 143, 143, 147, 150, 156, 162, 164, 171, 171, 175, 175, 176, 187, 187, 192, 193, 195, 198, 210, 222, 229, 231, 238, 239, 247, 251, 255, 257, 266, 274, 276, 288, 295, 298, 300, 315, 328, 331, 331, 338, 339, 360, 360, 365, 365, 414, 415, 415, 415, 441, 442, 444, 444, 445, 446, 449, 451, 470, 471, 474, 475, 1076, 1076, 1078, 1079, 1081, 1081, 1082, 1082, 1103, 1104, 1104, 1105, 1106, 1106, 1107, 1108, 1134, 1134, 1134, 1134, 1138, 1140, 1140, 1140, 1152, 1152, 1157, 1158, 1170, 1170, 1174, 1176, 1196, 1196, 1201, 1204, 1230, 1231, 1231, 1231, 1236, 1236, 1236, 1236, 1243, 1243, 1243, 1243, 1302, 1302, 1302, 1302, 1313, 1313, 1314, 1314, 1317, 1318, 1318, 1318, 2354, 2354, 2354, 2355, 2357, 2358, 2359, 2359, 2362, 2362, 2363, 2363, 2386, 2387, 2390, 2394, 2396, 2397, 2399, 2400, 2402, 2403, 2404, 2404, 2405, 2405, 2407, 2407, 2410, 2411, 2426, 2426, 2427, 2428, 2430, 2431, 2435, 2438, 2438, 2440, 2440, 2440, 2449, 2449, 2476, 2476, 2478, 2479], "highest_longitudinal_frequency_at_gamma_cm-1": 2480, "frequencies_at_zone_boundary_cm-1": {"q = (1/2, 1/2, 0)": [-28, -28, -24, -24, 34, 34, 36, 36, 41, 41, 46, 46, 56, 56, 58, 58, 61, 61, 85, 85, 93, 93, 94, 94, 96, 96, 115, 115, 125, 125, 125, 125, 136, 136, 142, 142, 156, 156, 160, 160, 170, 170, 175, 175, 183, 183, 196, 196, 199, 199, 206, 206, 221, 221, 225, 225, 236, 236, 240, 240, 251, 251, 256, 256, 264, 264, 280, 280, 298, 298, 326, 326, 333, 333, 337, 337, 361, 361, 361, 361, 415, 415, 415, 415, 437, 437, 438, 438, 453, 453, 455, 455, 470, 470, 474, 474, 1078, 1078, 1079, 1079, 1080, 1080, 1081, 1081, 1104, 1104, 1104, 1104, 1107, 1107, 1108, 1108, 1135, 1135, 1135, 1135, 1139, 1139, 1140, 1140, 1154, 1154, 1156, 1156, 1173, 1173, 1175, 1175, 1196, 1196, 1202, 1202, 1231, 1231, 1231, 1231, 1236, 1236, 1236, 1236, 1243, 1243, 1243, 1243, 1302, 1302, 1302, 1302, 1314, 1314, 1314, 1314, 1318, 1318, 1318, 1318, 2354, 2354, 2354, 2354, 2359, 2359, 2360, 2360, 2362, 2362, 2363, 2363, 2387, 2387, 2391, 2391, 2394, 2394, 2400, 2400, 2404, 2404, 2405, 2405, 2407, 2407, 2410, 2410, 2417, 2417, 2418, 2418, 2433, 2433, 2433, 2433, 2436, 2436, 2442, 2442, 2443, 2443, 2446, 2446, 2477, 2477, 2478, 2478], "q = (0, 1/2, 1/2)": [-24, -24, 14, 14, 28, 28, 36, 36, 41, 41, 46, 46, 56, 56, 70, 70, 78, 78, 84, 84, 90, 90, 91, 91, 95, 95, 111, 111, 115, 115, 126, 126, 133, 133, 138, 138, 149, 149, 154, 154, 166, 166, 172, 172, 181, 181, 186, 186, 197, 197, 205, 205, 214, 214, 227, 227, 230, 230, 238, 238, 247, 247, 264, 264, 277, 277, 280, 280, 318, 318, 320, 320, 333, 333, 337, 337, 359, 359, 365, 365, 414, 414, 416, 416, 438, 438, 444, 444, 446, 446, 454, 454, 472, 472, 473, 473, 1077, 1077, 1079, 1079, 1080, 1080, 1082, 1082, 1104, 1104, 1104, 1104, 1107, 1107, 1108, 1108, 1134, 1134, 1136, 1136, 1139, 1139, 1140, 1140, 1153, 1153, 1158, 1158, 1170, 1170, 1176, 1176, 1199, 1199, 1200, 1200, 1231, 1231, 1231, 1231, 1236, 1236, 1236, 1236, 1243, 1243, 1243, 1243, 1302, 1302, 1302, 1302, 1313, 1313, 1314, 1314, 1318, 1318, 1318, 1318, 2354, 2354, 2354, 2354, 2358, 2358, 2360, 2360, 2363, 2363, 2363, 2363, 2387, 2387, 2392, 2392, 2396, 2396, 2399, 2399, 2400, 2400, 2404, 2404, 2406, 2406, 2410, 2410, 2412, 2412, 2423, 2423, 2430, 2430, 2435, 2435, 2436, 2436, 2440, 2440, 2446, 2446, 2448, 2448, 2476, 2476, 2479, 2479], "q = (1/2, 0, 1/2)": [-8, -8, -8, -8, 37, 37, 37, 37, 42, 42, 42, 42, 62, 62, 62, 62, 77, 77, 77, 77, 89, 89, 89, 89, 101, 101, 101, 101, 123, 123, 123, 123, 141, 141, 141, 141, 155, 155, 155, 155, 169, 169, 169, 169, 186, 186, 186, 186, 195, 195, 195, 195, 227, 227, 227, 227, 237, 237, 237, 237, 261, 261, 261, 261, 266, 266, 266, 266, 317, 317, 317, 317, 336, 336, 336, 336, 362, 362, 362, 362, 415, 415, 415, 415, 444, 444, 444, 444, 449, 449, 449, 449, 473, 473, 473, 473, 1078, 1078, 1078, 1078, 1081, 1081, 1081, 1081, 1104, 1104, 1104, 1104, 1107, 1107, 1107, 1107, 1134, 1134, 1134, 1134, 1140, 1140, 1140, 1140, 1155, 1155, 1155, 1155, 1174, 1174, 1174, 1174, 1200, 1200, 1200, 1200, 1231, 1231, 1231, 1231, 1236, 1236, 1236, 1236, 1243, 1243, 1243, 1243, 1302, 1302, 1302, 1302, 1313, 1313, 1313, 1313, 1318, 1318, 1318, 1318, 2355, 2355, 2355, 2355, 2358, 2358, 2358, 2358, 2363, 2363, 2363, 2363, 2390, 2390, 2390, 2390, 2396, 2396, 2396, 2396, 2404, 2404, 2404, 2404, 2408, 2408, 2408, 2408, 2420, 2420, 2420, 2420, 2431, 2431, 2431, 2431, 2437, 2437, 2437, 2437, 2446, 2446, 2446, 2446, 2478, 2478, 2478, 2478], "q = (1/2, 1/2, 1/2)": [-8, -8, 22, 22, 23, 23, 32, 32, 41, 41, 42, 42, 57, 57, 57, 57, 84, 84, 85, 85, 96, 96, 97, 97, 100, 100, 110, 110, 120, 120, 123, 123, 135, 135, 136, 136, 153, 153, 156, 156, 166, 166, 175, 175, 189, 189, 199, 199, 203, 203, 205, 205, 218, 218, 225, 225, 234, 234, 235, 235, 250, 250, 261, 261, 265, 265, 268, 268, 317, 317, 317, 317, 334, 334, 336, 336, 361, 361, 361, 361, 415, 415, 415, 415, 437, 437, 438, 438, 454, 454, 454, 454, 472, 472, 473, 473, 1078, 1078, 1078, 1078, 1080, 1080, 1081, 1081, 1104, 1104, 1104, 1104, 1107, 1107, 1108, 1108, 1135, 1135, 1135, 1135, 1140, 1140, 1140, 1140, 1155, 1155, 1155, 1155, 1173, 1173, 1174, 1174, 1199, 1199, 1200, 1200, 1231, 1231, 1231, 1231, 1236, 1236, 1236, 1236, 1243, 1243, 1243, 1243, 1302, 1302, 1302, 1302, 1314, 1314, 1314, 1314, 1318, 1318, 1318, 1318, 2354, 2354, 2354, 2354, 2359, 2359, 2359, 2359, 2363, 2363, 2363, 2363, 2390, 2390, 2390, 2390, 2395, 2395, 2397, 2397, 2403, 2403, 2405, 2405, 2408, 2408, 2410, 2410, 2417, 2417, 2417, 2417, 2432, 2432, 2434, 2434, 2438, 2438, 2439, 2439, 2445, 2445, 2446, 2446, 2478, 2478, 2478, 2478], "q = (0, 1/2, 0)": [14, 14, 27, 27, 31, 31, 36, 36, 40, 40, 49, 49, 54, 54, 67, 67, 75, 75, 82, 82, 89, 89, 95, 95, 102, 102, 104, 104, 121, 121, 128, 128, 129, 129, 133, 133, 145, 145, 154, 154, 167, 167, 172, 172, 177, 177, 188, 188, 200, 200, 202, 202, 220, 220, 223, 223, 231, 231, 239, 239, 251, 251, 267, 267, 271, 271, 296, 296, 298, 298, 322, 322, 334, 334, 338, 338, 359, 359, 365, 365, 414, 414, 416, 416, 438, 438, 444, 444, 447, 447, 454, 454, 470, 470, 474, 474, 1077, 1077, 1079, 1079, 1080, 1080, 1082, 1082, 1103, 1103, 1104, 1104, 1107, 1107, 1108, 1108, 1134, 1134, 1136, 1136, 1139, 1139, 1140, 1140, 1153, 1153, 1158, 1158, 1170, 1170, 1176, 1176, 1196, 1196, 1202, 1202, 1231, 1231, 1231, 1231, 1236, 1236, 1236, 1236, 1243, 1243, 1243, 1243, 1302, 1302, 1302, 1302, 1313, 1313, 1314, 1314, 1318, 1318, 1318, 1318, 2354, 2354, 2354, 2354, 2359, 2359, 2359, 2359, 2362, 2362, 2363, 2363, 2387, 2387, 2390, 2390, 2396, 2396, 2400, 2400, 2403, 2403, 2404, 2404, 2405, 2405, 2408, 2408, 2413, 2413, 2423, 2423, 2430, 2430, 2435, 2435, 2437, 2437, 2442, 2442, 2446, 2446, 2448, 2448, 2476, 2476, 2479, 2479], "q = (1/2, 0, 0)": [17, 17, 28, 28, 34, 34, 39, 39, 40, 40, 47, 47, 54, 54, 67, 67, 70, 70, 72, 72, 82, 82, 99, 99, 103, 103, 111, 111, 121, 121, 123, 123, 136, 136, 144, 144, 149, 149, 151, 151, 171, 171, 174, 174, 176, 176, 188, 188, 197, 197, 206, 206, 222, 222, 227, 227, 231, 231, 245, 245, 251, 251, 260, 260, 269, 269, 283, 283, 298, 298, 322, 322, 334, 334, 338, 338, 362, 362, 363, 363, 415, 415, 416, 416, 443, 443, 444, 444, 448, 448, 449, 449, 471, 471, 474, 474, 1077, 1077, 1078, 1078, 1081, 1081, 1081, 1081, 1104, 1104, 1105, 1105, 1106, 1106, 1108, 1108, 1134, 1134, 1134, 1134, 1139, 1139, 1141, 1141, 1155, 1155, 1156, 1156, 1173, 1173, 1176, 1176, 1196, 1196, 1202, 1202, 1231, 1231, 1231, 1231, 1236, 1236, 1236, 1236, 1243, 1243, 1243, 1243, 1302, 1302, 1302, 1302, 1313, 1313, 1313, 1313, 1318, 1318, 1318, 1318, 2354, 2354, 2355, 2355, 2358, 2358, 2359, 2359, 2362, 2362, 2363, 2363, 2388, 2388, 2391, 2391, 2397, 2397, 2398, 2398, 2403, 2403, 2404, 2404, 2405, 2405, 2410, 2410, 2419, 2419, 2422, 2422, 2430, 2430, 2431, 2431, 2436, 2436, 2438, 2438, 2444, 2444, 2447, 2447, 2477, 2477, 2478, 2478], "q = (0, 0, 1/2)": [20, 20, 25, 25, 37, 37, 39, 39, 42, 42, 47, 47, 50, 50, 59, 59, 71, 71, 72, 72, 94, 94, 96, 96, 106, 106, 111, 111, 120, 120, 121, 121, 129, 129, 133, 133, 146, 146, 159, 159, 167, 167, 168, 168, 175, 175, 183, 183, 187, 187, 200, 200, 201, 201, 231, 231, 232, 232, 246, 246, 256, 256, 270, 270, 273, 273, 280, 280, 318, 318, 320, 320, 334, 334, 339, 339, 360, 360, 366, 366, 415, 415, 416, 416, 442, 442, 445, 445, 445, 445, 450, 450, 472, 472, 473, 473, 1076, 1076, 1079, 1079, 1081, 1081, 1082, 1082, 1104, 1104, 1104, 1104, 1106, 1106, 1108, 1108, 1134, 1134, 1135, 1135, 1140, 1140, 1141, 1141, 1152, 1152, 1157, 1157, 1170, 1170, 1175, 1175, 1199, 1199, 1203, 1203, 1230, 1230, 1231, 1231, 1236, 1236, 1236, 1236, 1243, 1243, 1243, 1243, 1302, 1302, 1302, 1302, 1313, 1313, 1314, 1314, 1318, 1318, 1318, 1318, 2354, 2354, 2355, 2355, 2358, 2358, 2359, 2359, 2362, 2362, 2363, 2363, 2388, 2388, 2395, 2395, 2398, 2398, 2400, 2400, 2404, 2404, 2404, 2404, 2407, 2407, 2408, 2408, 2411, 2411, 2426, 2426, 2428, 2428, 2431, 2431, 2437, 2437, 2438, 2438, 2443, 2443, 2449, 2449, 2476, 2476, 2478, 2478]}, "dispersion_cm-1": {"(ζ, 0, 0)": {"ζ = 0": [0, 0, 0, 6, 34, 36, 37, 37, 42, 45, 46, 48, 49, 53, 55, 62, 63, "…", 2449, 2476, 2477, 2478, 2479], "ζ = 1/8*": [-9, 10, 15, 18, 35, 36, 37, 39, 41, 44, 45, 49, 50, 53, 58, "…", 2449, 2476, 2477, 2478, 2479], "ζ = 1/4*": [2, 16, 24, 24, 33, 36, 40, 40, 42, 42, 45, 47, 50, 56, 58, 61, "…", 2449, 2476, 2477, 2478, 2479], "ζ = 1/2": [17, 17, 28, 28, 34, 34, 39, 39, 40, 40, 47, 47, 54, 54, 67, 67, 70, 70, 72, 72, 82, 82, 99, 99, 103, 103, 111, 111, 121, 121, "…", 2438, 2438, 2444, 2444, 2447, 2447, 2477, 2477, 2478, 2478]}, "(0, ζ, 0)": {"ζ = 0": [0, 0, 0, 6, 34, 36, 37, 38, 42, 45, 46, 47, 53, 55, 55, 59, 62, "…", 2449, 2476, 2476, 2479, 2480], "ζ = 1/24*": [-6, 3, 7, 13, 34, 35, 37, 38, 42, 45, 47, 47, 52, 55, 56, "…", 2449, 2476, 2476, 2479, 2480], "ζ = 1/4*": [16, 17, 25, 29, 32, 37, 37, 38, 40, 42, 48, 50, 53, 54, 59, "…", 2449, 2476, 2476, 2479, 2480], "ζ = 1/2": [14, 14, 27, 27, 31, 31, 36, 36, 40, 40, 49, 49, 54, 54, 67, 67, 75, 75, 82, 82, 89, 89, 95, 95, 102, 102, 104, 104, 121, 121, "…", 2442, 2442, 2446, 2446, 2448, 2448, 2476, 2476, 2479, 2479]}, "(0, 0, ζ)": {"ζ = 0": [0, 0, 0, 6, 34, 36, 37, 37, 42, 45, 47, 49, 50, 53, 55, 59, 62, "…", 2449, 2476, 2477, 2478, 2479], "ζ = 1/4*": [13, 13, 17, 27, 34, 36, 37, 39, 42, 43, 44, 48, 49, 51, 58, "…", 2449, 2476, 2477, 2478, 2479], "ζ = 1/2": [20, 20, 25, 25, 37, 37, 39, 39, 42, 42, 47, 47, 50, 50, 59, 59, 71, 71, 72, 72, 94, 94, 96, 96, 106, 106, 111, 111, 120, 120, "…", 2438, 2438, 2443, 2443, 2449, 2449, 2476, 2476, 2479, 2479]}}, "density_of_states": {"bin_width_cm-1": 200, "percent_of_modes": [24, 15, 8, 0, 0, 17, 13, 0, 0, 0, 0, 10, 14], "percent_imaginary": 0.5}, "mean_frequency_cm-1": null, "zero_point_energy_meV_per_atom": null, "vibrational_entropy_J_per_K_mol_atoms": null, "isochoric_heat_capacity_J_per_K_mol_atoms": null}, "ground_state": {"method": "r²SCAN", "program": "our DFT code", "energy_above_hull_meV_per_atom": 0, "magnetic_order": "none"}, "notes_on_the_results": {"notes": ["The force constants are from frozen waves at 8 distinct wavevectors, on a superlattice that is at least 16 Å across. One more wave was calculated, where the interpolation was imaginary. One further wave was calculated apart, and the interpolation doesn't use it.", "It isn't settled whether any mode is imaginary. The lowest calculated mode is 28i cm⁻¹ at q = (1/2, 1/2, 0). That mode's stiffness is within the calculation's noise of zero. It has 50% of its kinetic energy on Rb, 23% on H, 15% on B and 13% on Sr. H moves furthest.", "The sums over the modes don't count as values, since they need every mode to be real, which is in doubt. With every imaginary mode, which is 0.5% of all, taken as a real one of the same size, the sums over the zone give a mean frequency of 1017 cm⁻¹, a zero-point energy of 189.2 meV per atom, and at 298 K an entropy of 15.6 and a heat capacity of 11.3 J/(K·mol of atoms). The lowest gap in the spectrum runs from 341 to 359 cm⁻¹.", "The dispersion's lines are in the reciprocal axes of the conventional cell, and run from Γ up to the wave that doubles the primitive cell. A point with * is interpolated, which is least sure for the lowest branches, and can make a real mode imaginary. At ζ = 0 the longitudinal modes have their shift for that direction. Here the interpolation may well make the lowest modes too soft. Only the lowest and the highest modes are listed, and … stands for the rest.", "The remaining notes are on the crystal's structure and ground state.", "The crystal's relaxation moved far from the starting structure."]}, "run_times": {"this_property": ["Our DFT code, r²SCAN single point, 769 runs: from 7 s (68 atoms, 16 k-points) to 2.2 min (272 atoms, 6 k-points) on 16 vCPUs, summing to 7.8 h.", "Our DFT code, r²SCAN DFPT permittivity and Born charges with their ground state (68 atoms, 18 k-points, further k-points of its own for the field's response): 20 s on 16 vCPUs (AMD EPYC).", "phonopy, phonon spectrum and thermal properties from given force constants (68 atoms): 18 s on 4 vCPUs (AMD EPYC).", "phonopy, phonon density of states from given force constants (68 atoms): 7 s on 4 vCPUs (AMD EPYC).", "phonopy, phonon dispersion from given force constants (68 atoms): 5 s on 4 vCPUs (AMD EPYC).", "Together these used 125 vCPU-hours."]}}